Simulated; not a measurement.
{"property": "adsorption energy", "adsorbate": "H", "adsorbate_name": "hydrogen atom", "adsorbate_formula": "H", "surface": "bare NiAl(110)", "series": ["Adsorption of single atoms on bare NiAl(110), changing the element", "Adsorption of H on bare silicides and aluminides, changing the compound"], "definition": "The energy of the slab with one adsorbate, less those of the relaxed clean slab and the free adsorbate, so that a negative one means binding. It has no zero-point, thermal or spin–orbit term.", "method": "Plane-wave PAW DFT, with a dipole correction and Gaussian smearing of 0.2 eV, extrapolated to none. r²SCAN+rVV10 relaxed the slabs at a cutoff of 570 eV with a shifted 2×2 mesh, and their energies are single points with a Γ-centred 3×3 mesh. rev-vdW-DF2, vdW-DF2 and RPBE each relaxed the lowest structure and its references again, with no search of its own (so a looser form may be lower in it) and with the slab scaled to its own lattice, at 510 eV (570 for vdW-DF2). The free adsorbate is in a box, at Γ with 0.01 eV of smearing. The DFT code's cutoffs are the middle of a smooth edge, and its single points have its search for lower electronic states. The slab's runs have no spin, and that with the adsorbate was tested for a magnetic state.", "slab": "The slab was cut from the bulk crystal, with 4 atomic layers. The lowest 2 are held at the bulk's places. Its cell has 32 Ni and 32 Al, and one adsorbate on one side, which is 1.08 per nm².", "search": "The learned potential PET-MAD with D3 and another learned potential proposed poses from 128 starts and 8 further moves. DFT took a few steps in 7 trials, and went on to relax 2. The search didn't look for reactions with the surface or for sites beneath it, which may lie lower. Starts were put in contact, so a barrier may lie between the gas and a structure here.", "known_errors": "Against 21 measured energies of atoms, CH₃, CO and NO on late transition metals, most at a higher coverage than ours, r²SCAN+rVV10 failed our check. It missed them by 0.55 eV on average (23% of their mean), always binding too strongly, and changes between like cases by 0.14 eV (38%). The other methods' errors in the energies were 20% in rev-vdW-DF2, 8% in vdW-DF2 and 8% in RPBE. For CO and NO alone r²SCAN+rVV10's error was 51%, and it put CO on another site on 4 of 5 metals where it is measured on top. Against the RPA on its own structures, on Cu, Ru, Mo and TiN, r²SCAN+rVV10 bound molecules more strongly by 0.42 eV on average (44%, in 38 cases), and atoms and radicals by 0.45 eV (12%, in 17). rev-vdW-DF2 did so by 21% and 13%. In 70 random cases, two searches that were at least as thorough as this one differed by over 0.05 eV in five (by up to 1.2 eV, or about 50%), and in a sixth only one of them found a minimum with the molecule whole. So a lower structure is missed in a few per cent or more. In 25 cases, 1.3 to 2 times the area moved the energy by 0.02 eV on average (1%), and 0.19 at most. On ten metallic faces two more held layers moved CO's and O's energies by 0.06 eV on average (2%), and by 0.13 at most.", "adsorption_energy_eV": {"r²SCAN+rVV10": -2.77, "rev-vdW-DF2": -2.73, "vdW-DF2": -2.45, "RPBE": -2.48}, "agreement": "The 4 functionals agree on the sign. They span 0.32 eV, or 12% of r²SCAN+rVV10's value.", "the_same_from_half_of_H2_eV": {"r²SCAN+rVV10": -0.44, "rev-vdW-DF2": -0.3, "vdW-DF2": 0.0, "RPBE": -0.19}, "in_r²SCAN+rVV10": {"geometry": {"about": "A bond here is a distance within 0.4 Å of the sum of two covalent radii, or 0.3 Å with H.", "binding": "It is bonded to 2 Ni of the surface.", "bonds_to_the_surface": {"adsorbate H to surface Ni": {"ang": [1.68, 1.68], "bond_index_ICOBI": [0.17, 0.17]}}, "height_of_its_lowest_H_over_the_outermost_Al_and_Ni_ang": 0.89, "largest_move_in_the_slab_but_for_H_ang": {"Ni": 0.09}, "shortest_distance_to_its_periodic_images_ang": 9.9}, "parts_of_the_energy_eV": {"straining_the_slab": 0.07, "joining_the_two_in_those_shapes": -2.84}, "rVV10's_term_within_the_whole_eV": -0.03, "bader_charges_e": {"net_on_the_adsorbate's_atoms": -0.45, "at_its_closest_bonds_before_and_after": {"surface Ni": [-1.81, -1.48]}}, "work_function_clean_and_covered_eV": [4.87, 4.81], "d_band_centre_of_the_clean_site_from_the_fermi_level_eV": {"Ni": -1.65}, "moments_muB": {"free_adsorbate": 1.0, "clean_slab": 0.0, "slab_with_the_adsorbate": 0.0, "of_which_on_the_adsorbate_by_hirshfeld": 0.0}, "vibrations": {"about": "Harmonic and unscaled. The slab is fixed. Modes against the surface are rough, and those under 100 cm⁻¹ aren't listed.", "adsorbed_per_cm": [1116, 1051, 448], "change_of_zero_point_energy_on_adsorption_eV": 0.16}, "other_relaxed_structures": [{"binding": "It is bonded to 1 Ni of the surface.", "closest_bonds": ["adsorbate H to surface Ni, 1.54 Å"], "energy_from_the_same_zero_eV": -2.56}], "structure": {"about": "In Å, from the slab's nearest atom, with z along the outward normal.", "cell_ang": [[11.43, 0.0, 0.0], [-5.715, 8.082, 0.0], [0.0, 0.0, 23.0]], "adsorbate": ["H 1.35 -0.27 0.96"], "nearest_atoms_of_the_slab": ["Ni 0.00 0.00 0.00", "Ni 2.71 0.00 0.00", "Al 1.35 -2.10 0.13", "Al 1.35 2.09 0.14", "Al 1.35 0.00 -1.98", "Al -1.50 -2.02 0.15", "Al 4.21 -2.02 0.15", "Ni -0.07 -2.02 -1.96", "Ni 2.77 -2.02 -1.96", "Al -1.50 2.01 0.16", "Al 4.20 2.01 0.16"]}}, "as_the_other_functionals_relaxed_it": {"rev-vdW-DF2": {"lattice_longer_by_percent": 0.8, "bond_from_its_H_to_Ni_ang": 1.7}, "vdW-DF2": {"lattice_longer_by_percent": 2.8, "bond_from_its_H_to_Ni_ang": 1.74}, "RPBE": {"lattice_longer_by_percent": 2.1, "bond_from_its_H_to_Ni_ang": 1.71}}, "orbital_levels_from_the_vacuum_eV": {"about": "An empty level within 1.2 eV of the vacuum is left out.", "r²SCAN+rVV10": {"free_adsorbate": {"highest_filled": -7.98}}}, "runs_below": "They are those on the slab with its adsorbate, and any that ran out of memory. The references' had like inputs, and are left out with their warnings. The first steps were stopped after six on purpose, which the DFT code can call a failure.", "run_times": ["relaxations with a learned potential, and not DFT (65 atoms): 6 s on one shared H100.", "search for poses with the learned potential PET-MAD-S 1.6.0 and D3 (65 atoms): 337 s on 16 vCPUs (AMD EPYC).", "r²SCAN+rVV10 first steps from several poses in the DFT code, 2 runs (65 atoms): 227 to 271 s each on 8 vCPUs (AMD EPYC).", "r²SCAN+rVV10 forces at displaced structures, for vibrations, in the DFT code (65 atoms): 258 s on 8 vCPUs (AMD EPYC).", "r²SCAN+rVV10 single point, 2 runs (65 atoms): 233 to 1,110 s each on 8 vCPUs (AMD EPYC).", "rev-vdW-DF2 relaxation (65 atoms): 49 s on 8 vCPUs (AMD EPYC).", "rev-vdW-DF2 single point (65 atoms): 55 s on 8 vCPUs (AMD EPYC).", "vdW-DF2 relaxation (65 atoms): 108 s on 8 vCPUs (AMD EPYC).", "vdW-DF2 single point (65 atoms): 74 s on 8 vCPUs (AMD EPYC).", "RPBE relaxation (65 atoms): 43 s on 8 vCPUs (AMD EPYC).", "RPBE single point (65 atoms): 51 s on 8 vCPUs (AMD EPYC)."]}